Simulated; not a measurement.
{"material": "amorphous Ge₆₇Zr₂₂Ta₁₁ oxide", "family": "optical oxide films and glasses", "design": {"base": "Ge", "second": "Ta", "second_percent": 11, "third": "Zr", "third_percent": 22, "fourth": null, "fourth_percent": 0}, "nominal_atomic_percent": {"Ge": 21.93, "O": 67.27, "Ta": 3.6, "Zr": 7.2}, "method": "One cell of this glass, which learned potentials quenched from the melt and DFT then relaxed. One cell's values scatter about the glass's. Springs kept the hot anions from pairing. So fast a quench leaves more disorder than a real glass has, and the composition may really crystallise or unmix. VASP then calculated the cells in r²SCAN+rVV10 at one k-point, without spin. A cell counts as relaxed if no force is over 0.15 eV/Å. A learned potential proposes how the ions follow a strain or a field, and directions in which it slides are pinned. That can leave one cell's modulus a fifth too high. The moduli are Voigt's averages, an upper bound. Neighbours are counted within 1.32 times the cation's usual distance to its three nearest anions, and their means are over the cations. The mean bond length averages each kind of bond's median. The formation energy is from the elements' crystals and molecules, whose runs had their own cutoff and k-meshes, with no correction. The electrons' responses are plain r²SCAN's. The spectrum is of independent electrons on a finer mesh, with the empty bands raised by HSE06's shift. Tauc's line is fitted where α is 30,000 to 200,000 per cm, and no gap is given where it ends well below the cells' lowest transitions. The index is at 633 nm, from ε∞ in a finite field, with that spectrum's dispersion.", "check_against_measurements": {"summary": "Against measurements on dense films and bulk glasses of oxides and oxynitrides, this method's mean error, and its root-mean-square error in a change, were: density 1% low and 5% (45 cases); Young's modulus 18% low and 21% (29 cases); index 1% high and 3% (34 cases); dielectric constant κ 3% low and 37% (76 cases); Tauc gap 13% low and 23% (31 cases, and 1 with no value). Over amorphous materials of all sorts, they were 1% high and 2% for 50 bond lengths, and 1% high and 13% for 53 coordination numbers. No formation energy or thermal conductivity was compared.", "properties": {"density": {"bar": "met", "least_change_taken_as_resolved": "12%"}, "Young's modulus": {"bar": "missed, with an error in a change of 21% (23% among films), against a bar of 11% and 64% for predicting no change", "least_change_taken_as_resolved": "26%"}, "refractive index": {"bar": "missed, with an error in a change of 4.1% among films, against a bar of 3.5% and 19% for predicting no change", "least_change_taken_as_resolved": "7%"}, "dielectric constant κ": {"bar": "missed, with an error in a change of 37% (45% among films), against a bar of 15% and 90% for predicting no change", "least_change_taken_as_resolved": "57%"}, "Tauc gap": {"bar": "missed, with an error in a change of 23%, against a bar of 9% and 39% for predicting no change", "least_change_taken_as_resolved": "26%"}, "mean bond length": {"bar": "missed, with an error in a change of 2.7% among films, against a bar of 2% and 22% for predicting no change", "least_change_taken_as_resolved": "4%"}, "mean coordination number": {"bar": "missed, with an error in a change of 13% (15% among films), against a bar of 10% and 69% for predicting no change", "least_change_taken_as_resolved": "17%"}}}, "atoms_in_the_cell": {"Ge": 22, "O": 68, "Ta": 4, "Zr": 7}, "density_g_per_cm3": 4.626, "youngs_modulus_gpa": 80.78, "mean_coordination": 4.818, "mean_bond_length_angstrom": 1.886, "formation_energy_ev_per_atom": -2.295, "bulk_modulus_gpa": 60.305, "shear_modulus_gpa": 31.635, "failures": [], "structure_from_the_learned_potential": {"cubic_cell_side_angstrom": 11.37, "positions_angstrom": {"Ge": [[1.319, 4.947, 8.636], [7.932, 7.545, 1.607], [2.335, 8.924, 2.443], [1.886, 4.44, 5.626], [2.867, 1.698, 5.237], [8.352, 1.443, 8.516], [7.028, 6.422, 7.894], [0.942, 2.026, 9.293], [0.819, 7.186, 4.414], [7.037, 0.326, 1.843], [4.242, 4.163, 0.899], [5.633, 10.498, 6.501], [2.404, 1.825, 2.235], [8.376, 4.135, 6.696], [9.642, 9.495, 10.965], [6.259, 3.176, 3.071], [10.759, 1.598, 3.571], [1.132, 11.096, 0.367], [8.753, 4.603, 1.788], [7.958, 10.778, 4.484], [10.378, 4.668, 4.276], [4.591, 4.969, 9.261]], "O": [[5.754, 3.443, 1.411], [8.0, 7.463, 3.39], [8.156, 9.978, 10.106], [5.229, 3.585, 8.247], [7.802, 4.035, 3.149], [6.392, 8.05, 1.027], [1.699, 2.946, 4.756], [6.697, 1.171, 9.076], [9.56, 1.188, 2.424], [9.412, 1.809, 9.793], [8.034, 5.928, 0.956], [6.658, 1.455, 3.129], [9.079, 11.315, 7.756], [4.194, 5.883, 1.214], [8.581, 9.373, 5.427], [10.606, 10.826, 0.197], [7.587, 7.639, 8.955], [4.406, 11.176, 9.356], [5.182, 0.775, 6.745], [0.646, 3.722, 9.671], [0.905, 4.306, 7.047], [10.303, 2.992, 4.582], [3.797, 8.588, 1.599], [2.465, 9.632, 4.037], [4.143, 3.789, 10.566], [8.16, 5.079, 8.143], [0.082, 10.131, 6.782], [0.508, 1.352, 10.879], [0.095, 1.435, 7.822], [0.493, 6.457, 8.785], [10.366, 8.954, 9.407], [3.0, 5.334, 8.591], [5.157, 9.067, 10.298], [3.68, 2.738, 6.432], [1.082, 9.727, 1.531], [5.374, 5.917, 7.654], [1.845, 10.399, 10.301], [0.637, 1.932, 2.346], [2.227, 9.006, 8.07], [9.078, 0.548, 5.15], [1.669, 7.336, 2.939], [2.561, 0.566, 1.042], [6.285, 10.584, 4.896], [9.36, 5.295, 5.592], [9.795, 7.87, 7.001], [4.28, 9.423, 6.468], [0.176, 0.67, 4.833], [8.864, 2.516, 7.164], [5.684, 11.135, 0.874], [7.329, 7.037, 6.241], [9.304, 8.416, 0.914], [5.042, 3.692, 4.169], [7.952, 0.705, 0.386], [6.919, 4.02, 5.834], [3.049, 7.888, 10.535], [3.29, 5.403, 5.57], [5.313, 6.242, 10.236], [6.682, 9.945, 7.772], [7.862, 10.423, 2.77], [3.331, 1.212, 3.62], [1.298, 7.816, 5.966], [2.46, 0.336, 6.213], [2.903, 3.413, 1.738], [10.5, 7.509, 4.308], [2.6, 1.83, 8.903], [9.365, 3.474, 0.679], [10.146, 5.259, 2.685], [0.661, 5.368, 4.598]], "Ta": [[10.63, 0.375, 6.512], [3.28, 9.473, 9.59], [4.708, 7.492, 0.265], [8.78, 7.53, 5.125]], "Zr": [[6.25, 10.832, 10.372], [9.817, 1.589, 0.372], [2.406, 9.737, 5.983], [0.223, 8.153, 7.911], [4.969, 4.32, 6.13], [8.494, 9.181, 8.093], [4.48, 1.676, 8.332]]}}, "structure_relaxed_by_dft": {"cubic_cell_side_angstrom": 11.326, "positions_angstrom": {"Ge": [[1.226, 4.862, 8.56], [7.961, 7.492, 1.574], [2.513, 8.876, 2.528], [1.963, 4.282, 5.54], [2.652, 1.664, 5.032], [8.406, 1.497, 8.617], [6.838, 6.418, 7.743], [0.897, 1.982, 9.222], [0.778, 7.124, 4.372], [7.095, 0.278, 1.941], [4.305, 4.077, 0.776], [5.5, 10.856, 6.91], [2.386, 1.866, 2.042], [8.247, 4.104, 6.658], [9.718, 9.397, 10.929], [6.258, 3.151, 3.006], [10.745, 1.577, 3.502], [1.339, 11.013, 0.297], [8.78, 4.569, 1.752], [7.683, 10.739, 4.697], [10.337, 4.618, 4.29], [4.526, 5.043, 9.048]], "O": [[5.746, 3.234, 1.309], [7.954, 7.422, 3.35], [8.216, 9.864, 10.109], [5.034, 3.662, 7.992], [7.735, 4.102, 3.081], [6.47, 8.036, 0.899], [1.475, 2.914, 4.49], [6.788, 1.335, 9.323], [9.508, 0.996, 2.467], [9.555, 1.771, 9.842], [8.094, 5.889, 0.87], [6.713, 1.458, 3.197], [9.109, 11.32, 7.831], [4.299, 5.796, 1.041], [8.215, 9.277, 5.618], [10.755, 10.66, 0.21], [7.366, 7.744, 8.67], [4.482, 11.235, 9.568], [5.014, 1.165, 7.124], [0.57, 3.657, 9.629], [0.96, 4.167, 6.971], [10.124, 2.925, 4.482], [3.853, 8.444, 1.528], [2.835, 9.423, 4.174], [4.33, 3.665, 10.368], [7.899, 5.046, 8.099], [0.038, 10.05, 6.689], [0.592, 1.254, 10.801], [0.13, 1.403, 7.731], [0.275, 6.296, 8.667], [10.339, 8.865, 9.328], [2.845, 5.425, 8.777], [5.267, 9.038, 10.184], [3.351, 2.936, 6.066], [1.354, 9.904, 1.712], [5.151, 6.009, 7.469], [2.019, 10.263, 10.204], [0.579, 1.814, 2.138], [2.045, 8.876, 8.044], [8.953, 0.459, 5.258], [1.617, 7.369, 2.897], [2.736, 0.703, 0.801], [6.016, 10.795, 5.238], [9.305, 5.238, 5.605], [9.642, 7.809, 6.937], [4.158, 9.711, 7.248], [0.164, 0.618, 4.755], [8.858, 2.564, 7.25], [5.717, 11.095, 0.968], [7.175, 6.739, 6.015], [9.37, 8.367, 0.96], [4.971, 3.757, 3.965], [8.064, 0.507, 0.47], [6.845, 3.82, 5.733], [3.22, 7.832, 10.283], [3.221, 5.469, 5.44], [5.423, 6.177, 10.046], [6.707, 10.282, 8.015], [7.637, 10.292, 3.008], [3.243, 1.208, 3.449], [1.266, 7.786, 5.911], [2.436, 0.297, 6.057], [2.847, 3.473, 1.553], [10.413, 7.502, 4.313], [2.581, 1.86, 8.847], [9.413, 3.339, 0.764], [10.13, 5.239, 2.695], [0.639, 5.33, 4.614]], "Ta": [[10.562, 0.356, 6.451], [3.463, 9.452, 9.335], [4.774, 7.45, 0.127], [8.677, 7.47, 5.124]], "Zr": [[6.373, 10.792, 10.446], [9.943, 1.467, 0.467], [2.384, 9.659, 6.081], [0.17, 8.02, 7.836], [4.894, 4.325, 5.925], [8.468, 9.235, 8.046], [4.524, 1.879, 8.928]]}}, "run_times": ["melt and quench on the learned potential PET-MAD-S 1.6 (with VASP's single points, to correct its pressure), 6 runs (97 to 101 atoms): 6,823 to 13,607 s each on 4 vCPUs (AMD EPYC, Intel Xeon).", "r²SCAN+rVV10 relaxation in VASP, 6 runs (97 to 101 atoms): 485 to 2,442 s each on 16 vCPUs (AMD EPYC, Intel Xeon).", "r²SCAN response to a field in VASP, 4 runs (97 to 101 atoms): 1,902 to 3,336 s each on 16 vCPUs (AMD EPYC, Intel Xeon).", "r²SCAN+rVV10 force constants in VASP, 4 runs (97 to 101 atoms): 1,001 to 1,231 s each on 16 vCPUs (AMD EPYC, Intel Xeon).", "r²SCAN+rVV10 elastic constants in VASP, 6 runs (97 to 101 atoms): 1,698 to 3,103 s each on 16 vCPUs (AMD EPYC, Intel Xeon).", "HSE06 levels in VASP, 4 runs (97 to 101 atoms): 356 to 459 s each on 16 vCPUs (AMD EPYC).", "r²SCAN optical spectrum in VASP, 4 runs (97 to 101 atoms): 730 to 1,626 s each on 16 vCPUs (AMD EPYC, Intel Xeon)."]}